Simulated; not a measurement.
{"formula": "Li8La7Ge10", "space_group": "Cmmm", "property": "optical response and colour of a metal", "method": {"name": "r²SCAN", "program": "dft", "known_error": "In our tests on 21 metals, its reflectance near 633 nm missed the measured one by 4 percentage points in the median, but by 19 to 28 in copper, TiN and AuAl₂, and in an earlier test by 38 in VN."}, "notes": ["The spectrum is that of independent particles, without local fields or spin–orbit coupling. The free electrons' damping isn't calculated, but taken as 0.1 eV. The transitions between bands are smeared by 0.1 eV, and their lifetimes, which would smooth peaks and dips, are left out.", "A reflectance is a flat surface's at normal incidence, and the colour is that of its mirror reflection in daylight. They and ε are means over polarisations. The film is free-standing and has that mean ε, and the sunlight is AM1.5G. The sphere is far smaller than the wavelength, and a value for a range is a mean over photon energy.", "r²SCAN misplaces the f levels of La, so the transitions from or to them are unreliable.", "The lowest plasmon is taken as the first energy at which ε₁ rises through zero with an ε₂ under 2, or under 5 if that zero is sharp. The strongest peak of energy loss can lie far higher. Over 8 eV ε₁ often grazes zero, so the plasmon can be many eV wide, and another zero could have counted. Its energy hasn't been tested against measurement."], "values": {"unscreened_plasma_energy_of_free_electrons_eV": 1.76, "least_unscreened_plasma_energy_over_polarisations_eV": 1.01, "polarisation_of_plasmon_and_onset": "along c", "lowest_plasmon_eV": 13.38, "interband_onset_eV": null, "reflectance_percent": {"450 nm": 46, "550 nm": 46, "633 nm": 45, "650 nm": 45}, "permittivity_at_633_nm": {"ε1": 11, "ε2": 16}, "interband_ε2": {"0.5 eV": 28, "0.75 eV": 18, "1 eV": 13, "1.25 eV": 13, "1.5 eV": 13, "2 eV": 17, "3 eV": 16, "5 eV": 9.1}, "colour_CIELAB": {"L*": 73, "a*": 0, "b*": 0, "C*": 0}, "sunlight_absorbed_by_an_opaque_piece_percent": 55, "daylight_through_a_10_nm_film_percent": 26, "width_of_hyperbolic_range_eV": 0.0, "absorption_of_a_small_sphere_in_water_um2_per_um3": {"400 to 700 nm": 12, "700 to 1350 nm": 5.3}, "mean_interband_ε2_from_800_to_2500_nm": 16}, "structure": {"cell": {"a": 7.013, "b": 34.089, "c": 4.531}, "sites": [["Li", "8p", 0.1876, 0.3562, 0], ["Li", "8q", 0.1901, 0.0748, 0.5], ["La", "2a", 0, 0, 0], ["La", "4i", 0, 0.4416, 0], ["La", "4j", 0, 0.1599, 0.5], ["La", "4j", 0, 0.2793, 0.5], ["Ge", "4h", 0.3197, 0, 0.5], ["Ge", "4i", 0, 0.0941, 0], ["Ge", "4j", 0, 0.3731, 0.5], ["Ge", "8p", 0.1791, 0.2163, 0]], "relaxed_in": "r²SCAN", "starting_structure": "a measured one from the Crystallography Open Database"}, "ground_state": {"method": "r²SCAN", "program": "dft", "energy_above_hull_meV_per_atom": 0, "magnetic_order": "none"}, "notes_on_the_results": {"notes": ["The free electrons' plasma energy is 1.76 eV (1.7 along a, 1.0 along b and 2.3 along c). The plasmon is given for light polarised along c, where the crystal conducts best. That polarisation's ε₁ first rises through zero at 0.95 eV, but with an ε₂ of 12 that is too damped to count as a plasmon. The lowest zero that is sharp, or has little loss, is the plasmon at 13.38 eV.", "Up to 8 eV, the mean ε₂ of the transitions between bands has a local peak of 17 at 2.3 eV. For light polarised along c, the ε₂ of the transitions between bands is already over 1 at 0.3 eV, the lowest energy that is looked at, so no onset is given. A clear window, in which it stays under 1 just above the plasmon, is looked for only where the plasmon lies under 5 eV.", "At 633 nm, depending on the polarisation, it reflects 46% along a, 48% along b and 42% along c, a contrast of 6 points.", "The absorption of a small sphere of it in water has no strong, clear peak between 0.5 and 5 eV, but rises to 57 μm² per μm³ by 5 eV. The sphere's plasmon needs ε₁ near −3.5 and a small ε₂.", "From 3.08 eV to 4.54 eV, ε₁ is negative for one polarisation and positive for another, and that is the widest of several such stretches. But to count as hyperbolic it has to be larger in size than ε₂ in both, and no such range is 0.05 eV wide. Within that stretch it comes nearest at 4.04 eV, where ε is −2.7 + 10i along a, 0.61 + 9.7i along b and 2.4 + 9.3i along c."]}, "run_times": {"this_property": ["r²SCAN single point with independent-particle optics (25 atoms, 112 k-points, 56-point k-mesh for the optics, 358 bands, k·p interpolation between the k-points): 1.8 min on 16 vCPUs (AMD EPYC)."]}}